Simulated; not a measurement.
{"formula": "NaV3(SO4)2(OH)6", "space_group": "R-3m", "property": "effective masses", "method": {"name": "r²SCAN+U without spin–orbit coupling or phonons, as the bare bands' conductivity masses, averaged over each edge's carriers at 300 K", "program": "The DFT code and BoltzTraP2 26.3.1"}, "notes": ["A carrier's mass is the harmonic mean over directions.", "The distance to the next band is the least at one k-point, among the states within 0.1 eV of the edge.", "A density-of-states mass is that of one band with both spins which would hold as many carriers.", "The moments are held in their order, which a real crystal may have lost at 300 K. Another order, even of nearly the same energy, can halve or double a heavy mass.", "Values are capped at 50 mₑ. A heavier mass is only rough, and the interpolation's noise can make it far too light.", "These masses can depend strongly on the U, and with the same U two codes differed by a quarter in one of our tests. Real carriers in such a crystal may hop as small polarons, which are left out.", "Coordinates of k are in the reciprocal axes of the conventional cell.", "The remaining notes are on the crystal's structure and ground state.", "In our tests on oxides, the gap in r²SCAN with a U missed measured ones by 0.5 eV on average, and was about as often too wide as too narrow.", "r²SCAN+U can choose the wrong magnetic order, or give one to a crystal that really has none."], "caution": "Some of these results are doubtful; see the notes after them.", "values": {"electron_mass_mₑ": 7.3, "electron_masses_by_direction_mₑ": {"in the ab plane": 4.9, "along c": "over 50"}, "electron_density_of_states_mass_mₑ": 8.8, "effective_density_of_conduction_states_at_300_K_per_cm3": 6.5e+20, "conduction_bottom_at": "near k = (0.33, 0.34, 0.44)", "distance_to_the_next_conduction_band_of_its_spin_eV": 0.12, "distance_to_the_conduction_bottom_of_the_other_spin_eV": 1.34, "hole_mass_mₑ": 8.2, "hole_masses_by_direction_mₑ": {"in the ab plane": 5.5, "along c": "over 50"}, "hole_density_of_states_mass_mₑ": 9.6, "effective_density_of_valence_states_at_300_K_per_cm3": 7.5e+20, "valence_top_at": "near k = (0.33, 0.34, 0.44)", "distance_to_the_next_valence_band_of_its_spin_eV": 0.02, "distance_to_the_valence_top_of_the_other_spin_eV": 1.97}, "structure": {"cell": {"a": 7.286, "c": 16.832}, "sites": [["Na", "3a", 0, 0, 0], ["V", "9d", 0.5, 0, 0.5], ["H", "18h", 0.1386, 0.8614, 0.5615], ["S", "6c", 0, 0, 0.3111], ["O", "6c", 0, 0, 0.3982], ["O", "18h", 0.111, 0.889, 0.7179], ["O", "18h", 0.127, 0.873, 0.1331]], "relaxed_in": "r²SCAN+U (U = 1 eV on V)", "starting_structure": "a measured one, of the deuterated compound, from the Crystallography Open Database"}, "ground_state": {"method": "r²SCAN+U", "program": "dft", "energy_above_hull_meV_per_atom": 0, "magnetic_order": "ferromagnetic", "kind_of_order_is_decided_in_this_method": false}, "notes_on_the_results": {"notes": ["Electrons, whose edge lies at a point near k = (0.33, 0.34, 0.44): 4.88 mₑ in the ab plane and 370 along c, with a harmonic mean of 7.27. Their density-of-states mass, that of one band with both spins which would hold as many carriers as all their valleys do, is 8.79 mₑ. At the edge's own wavevector, the next band of its spin lies 0.50 eV higher. Among the states within 0.1 eV of the edge, that vertical distance falls to about 0.12 eV. The other spin's edge lies about 1.34 eV higher.", "Holes, whose edge lies at a point near k = (0.33, 0.34, 0.44): 5.50 mₑ in the ab plane and 300 along c, with a harmonic mean of 8.17. Their density-of-states mass, that of one band with both spins which would hold as many carriers as all their valleys do, is 9.59 mₑ. At the edge's own wavevector, the next band of its spin lies 0.11 eV lower. Among the states within 0.1 eV of the edge, that vertical distance falls to about 0.02 eV. The other spin's edge lies about 1.97 eV lower.", "The gap of these bands, 1.50 eV, is well under HSE06's, 3.12, but HSE06 can overstate the gaps of such compounds, so either may be the nearer.", "The remaining notes are on the crystal's structure and ground state.", "The magnetic order is undecided, since the lowest states are too close to rank with confidence."], "on_the_method": {"known_error": "We have no test on magnets or on bands as narrow as its electrons' and holes', whose masses depend strongly on the functional and the U, and whose real carriers often hop as small polarons."}}, "run_times": {"this_property": ["r²SCAN+U single point with band energies, 5 runs (26 atoms, 196 k-points, spin-polarised): from 11 s (bands at 2 k-points) to 71 s (bands at 320 k-points) on 16 vCPUs (AMD EPYC), summing to 3.4 min.", "BoltzTraP2, band interpolation and Boltzmann transport (26 atoms, 7 bands, 148 irreducible k-points): 4 s on 4 vCPUs (AMD EPYC).", "Together these used 54 vCPU-minutes."]}}